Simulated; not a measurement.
{"formula": "Cu2MgSnTe4", "space_group": "I-4", "property": "Seebeck coefficient against doping and temperature", "of": {"carriers": "electrons"}, "method": {"name": "Boltzmann equation at a constant relaxation time, on r²SCAN's bands with spin–orbit coupling and without rVV10", "program": "The DFT code and BoltzTraP2 26.3.1", "known_error": "In our tests on six undoped semimetals at 300 K, it had the wrong sign in four, and missed the measured coefficients by 9 to 177 μV/K. In later tests with the DFT code on ScAs and WSi₂, whose bands overlap by over 1 eV, it had the right signs, and missed their small coefficients by up to 7 μV/K. In our tests on 18 doped crystals with gaps under 1 eV in r²SCAN, it missed 76 measured coefficients by 24 μV/K in the median, and nine in ten by under 100."}, "notes": ["BoltzTraP2 interpolated the bands from 263 k-points that symmetry leaves distinct, and misses further points near the edges by about 2 meV.", "The undoped values hang on the gap, and the coefficient above all on the assumption that electrons and holes have the same relaxation time.", "Each mass is that of one parabolic band with as many electrons and the same conductivity or Seebeck coefficient. Those are of the electrons alone, and count the undoped crystal's own among them.", "The values without an axis are for grains of all orientations side by side.", "While one sign of carrier conducts, the coefficient depends on how the relaxation time changes with energy, and not on its length. The second set of values has scattering in proportion to the density of states, which in doped crystals missed measurements by more, nearly always falling short, and sometimes had the wrong sign.", "Doping only moves the Fermi level in the static crystal's bands, which is crude at 10²¹ per cm³. Phonon drag and polarons are left out, and whether the crystal can be so doped or so heated isn't calculated.", "The remaining notes are on the crystal's structure and ground state.", "The ground state's two gaps alone don't show whether spin–orbit coupling has inverted the bands.", "r²SCAN+rVV10 puts Cu's and Ag's filled d levels too high, so such a compound's gap is typically 0.6 to 1.1 eV too narrow, and can close.", "With spin–orbit coupling a gap in r²SCAN+rVV10 is usually too narrow, unless the bands are inverted, so it needn't be nearer the real one than the gap without."], "caution": "Some of these results are doubtful; see the notes after them.", "values": {"net_doping_per_cm3": [1e+18, 1e+19, 1e+20, 1e+21], "seebeck_coefficient_microvolt_per_K": {"300 K": [-137, -185, -66, -33], "600 K": [-68, -119, -125, -62], "900 K": [-43, -64, -145, -85]}, "seebeck_coefficient_with_scattering_by_density_of_states_microvolt_per_K": {"300 K": [-170, -136, -22, 25], "600 K": [-107, -117, -53, 33], "900 K": [-76, -80, -70, 23]}, "seebeck_coefficient_by_axis_microvolt_per_K": {"a": {"300 K": [-144, -188, -69, -37], "600 K": [-82, -131, -133, -69], "900 K": [-67, -87, -159, -93]}, "c": {"300 K": [-121, -178, -57, -7], "600 K": [-31, -86, -102, -18], "900 K": [21, 0, -96, -32]}}, "conductivity_over_relaxation_time_1e18_per_ohm_m_s": {"300 K": [0.35, 1.1, 8.9, 40], "600 K": [1.9, 2.1, 8.0, 38], "900 K": [4.3, 4.5, 7.6, 35]}, "conductivity_over_relaxation_time_by_axis_1e18_per_ohm_m_s": {"a": {"300 K": [0.37, 1.2, 10, 52], "600 K": [2.0, 2.3, 9.1, 49], "900 K": [4.8, 4.9, 8.8, 45]}, "c": {"300 K": [0.31, 0.93, 6.9, 16], "600 K": [1.6, 1.8, 5.8, 15], "900 K": [3.5, 3.5, 5.2, 14]}}, "undoped_seebeck_coefficient_microvolt_per_K": {"300 K": -83, "600 K": -60, "900 K": -41}, "undoped_seebeck_coefficient_with_scattering_by_density_of_states_microvolt_per_K": {"300 K": -149, "600 K": -105, "900 K": -76}, "undoped_seebeck_coefficient_by_axis_microvolt_per_K": {"a": {"300 K": -91, "600 K": -75, "900 K": -64}, "c": {"300 K": -65, "600 K": -23, "900 K": 23}}, "undoped_conductivity_over_relaxation_time_1e18_per_ohm_m_s": {"300 K": 0.32, "600 K": 1.9, "900 K": 4.3}, "undoped_conductivity_over_relaxation_time_by_axis_1e18_per_ohm_m_s": {"a": {"300 K": 0.33, "600 K": 2.0, "900 K": 4.7}, "c": {"300 K": 0.28, "600 K": 1.6, "900 K": 3.5}}, "undoped_carriers_of_each_sign_per_cm3": {"300 K": 2e+18, "600 K": 1.3e+19, "900 K": 3.8e+19}, "fermi_level_above_the_conduction_band_bottom_eV": {"300 K": [-0.03, 0.02, 0.16, 0.42], "600 K": [-0.02, 0.0, 0.13, 0.4], "900 K": [-0.01, 0.0, 0.09, 0.37]}, "conductivity_mass_in_electron_masses": {"300 K": [0.27, 0.27, 0.32, 0.7], "600 K": [0.31, 0.31, 0.36, 0.74], "900 K": [0.39, 0.4, 0.44, 0.81]}, "seebeck_mass_in_electron_masses": {"300 K": [0.43, 0.43, 0.49, 1.1], "600 K": [0.48, 0.48, 0.53, 1.1], "900 K": [0.58, 0.58, 0.63, 1.0]}, "highest_power_factor_over_relaxation_time_1e10_W_per_m_K2_s": {"300 K": 4.6, "600 K": 15, "900 K": 26}, "doping_at_that_power_factor_per_cm3": {"300 K": 3e+19, "600 K": 1e+21, "900 K": 7e+20}, "seebeck_coefficient_at_that_power_factor_microvolt_per_K": {"300 K": -121, "600 K": -62, "900 K": -98}, "with_a_coefficient_of_at_least_100_microvolt_per_K": {"highest_power_factor_over_relaxation_time_1e10_W_per_m_K2_s": {"600 K": 13, "900 K": 26}, "doping_at_that_power_factor_per_cm3": {"600 K": 2e+20, "900 K": 6e+20}, "seebeck_coefficient_at_that_power_factor_microvolt_per_K": {"600 K": -101, "900 K": -101}}, "gap_of_these_bands_eV": 0.08}, "structure": {"cell": {"a": 6.178, "c": 12.358}, "sites": [["Cu", "2a", 0, 0, 0], ["Cu", "2c", 0, 0.5, 0.25], ["Mg", "2b", 0, 0, 0.5], ["Sn", "2d", 0, 0.5, 0.75], ["Te", "8g", 0.2196, 0.2509, 0.1233]], "relaxed_in": "r²SCAN+rVV10", "starting_structure": "a calculated one from the Open Quantum Materials Database"}, "ground_state": {"method": "r²SCAN+rVV10", "program": "dft", "energy_above_hull_meV_per_atom": 30, "magnetic_order": "none"}, "notes_on_the_results": {"notes": ["The undoped crystal's own electrons and holes change the coefficient by 10 μV/K or more up to 10¹⁹ per cm³ at 300 K, up to 10¹⁹ at 600 K and up to 10²⁰ at 900 K, and the second set's often at heavier doping and lower temperature too. Those values hang on the gap, and on giving electrons and holes the same relaxation time. r²SCAN usually makes a gap too narrow. HSE06 gives these bands a gap of 0.54 eV.", "The bands have a gap of 0.08 eV, against a gap of 0.22 eV without spin–orbit coupling. A narrow gap or an overlap can change much with the method, and these results with it.", "Within 0.3 eV of their bottom, the conduction bands have minima at the zone-boundary point k = (0.5, 0.5, 0) (2 valleys) and at Γ (one valley, 0.05 eV higher). Here k is in the reciprocal axes of the conventional cell. Valleys with a barrier of under 15 meV between them count as one.", "The highest power factor is sought among the dopings of 10¹⁷ to 10²¹ per cm³ that give the coefficient the carriers' own sign, and leave the Fermi level within 0.5 eV of the gap. At 600 K it is still rising at one of those limits. At 600 and 900 K its coefficient is under 100 μV/K in size, so the carriers' own conduction of heat would leave a poor thermoelectric."]}, "run_times": {"this_property": ["r²SCAN single point, 2 runs (8 atoms): 8 s (36 k-points) and 13 s (144 k-points) on 4 vCPUs (AMD EPYC).", "r²SCAN single point with band energies, 3 runs (8 atoms, 5×5×5 k-mesh): from 11 s (bands at 3 k-points) to 29 s (bands at 80 k-points) on 4 vCPUs (AMD EPYC), summing to 53 s.", "r²SCAN+SOC single point with band energies, 4 runs (8 atoms, 75 k-points): from 16 s (bands at 26 k-points) to 38 s (bands at 126 k-points) on 16 vCPUs (AMD EPYC), summing to 1.9 min.", "BoltzTraP2, band interpolation and Boltzmann transport (8 atoms, 10 bands, 263 irreducible k-points): 9 s on 4 vCPUs (Intel Xeon).", "BoltzTraP2, band interpolation and search for valleys (8 atoms, 10 bands, 263 irreducible k-points): 7 s on 4 vCPUs (Intel Xeon).", "Together these used 36 vCPU-minutes."]}}